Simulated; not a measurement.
{"formula": "Ag2GeS3", "space_group": "Cc", "property": "surface energy and band edges", "of": {"face": "(1 1 0)", "terminations": ["S, with Ag at 0.22 Å beneath it as cut", "Ag, with S at 0.30 Å and Ag at 0.81 Å beneath it as cut"]}, "method": {"name": "r²SCAN on a slab", "program": "dft"}, "notes": ["The cut breaks 10.8 Ag–S (2.52 to 2.61 Å) bonds per nm², for the two new faces together.", "The slab's two sides differ, so its energy and stress are their means, and any pair of numbers is in the order of the terminations.", "The slab is bare and stoichiometric. A learned potential (PET-OMat) chose its cut.", "The remaining notes are on the crystal's structure and ground state.", "r²SCAN puts Cu's and Ag's filled d levels too high, so such a compound's gap is typically 0.6 to 1.1 eV too narrow, and can close."], "caution": "Some of these results are doubtful; see the notes after them.", "structure": {"cell": {"a": 6.739, "b": 12.371, "c": 6.639, "beta": 105.44}, "sites": [["Ag", "4a", 0, 0.0971, 0], ["Ag", "4a", 0.0213, 0.2593, 0.5112], ["Ge", "4a", 0.4751, 0.0804, 0.4801], ["S", "4a", 0.1058, 0.4334, 0.3427], ["S", "4a", 0.1252, 0.2753, 0.9027], ["S", "4a", 0.1406, 0.0812, 0.3997]], "relaxed_in": "r²SCAN", "starting_structure": "a calculated one from the Open Quantum Materials Database", "slab": {"atoms": 36, "thickness_A": 17.3, "surface_cell": {"a": 6.64, "b": 7.04, "gamma": 97.3}}}, "values": {"mean_surface_energy_J_per_m2": null, "ionisation_energy_eV": null, "electron_affinity_eV": null}, "ground_state": {"method": "r²SCAN", "program": "dft", "energy_above_hull_meV_per_atom": 7, "magnetic_order": "none"}, "notes_on_the_results": {"notes": ["As cut, the slab seems to have an electric field inside, from a polar cut or from charge that passes between its sides, and it wasn't relaxed. Another termination of this face needn't have one. Such a field tilts a slab's levels, and makes its energy depend on its thickness. So its figures are unreliable, and none is given as a value.", "The remaining notes are on the crystal's structure and ground state.", "Started from a learned potential's guess instead, DFT relaxes the crystal into another form, with space group Cc and 21.77 Å³ per atom, which is 7 meV per atom lower.", "The crystal lies 7 meV per atom above another structure of this formula, one from our own calculations in space group Cc too but with its atoms arranged differently."], "on_the_method": {"known_error": "None applies, since it gives no value."}}, "run_times": {"this_property": ["The learned potential PET-OMat, first guess at the structure, which DFT may not use (12 atoms): 8 s on 4 vCPUs (AMD EPYC).", "The learned potential PET-OMat, screening and relaxations of candidate slabs, 5 runs (at most 128 atoms): from 57 s (1 face) to 6.2 min (14 faces) on 16 vCPUs (AMD EPYC), summing to 13 min.", "r²SCAN single point, 25 runs: from 19 s (24 atoms, 25 k-points, cell with vacuum) to 8.7 min (120 atoms, 30 k-points, cell with vacuum) on 16 vCPUs (AMD EPYC), summing to 43 min.", "r²SCAN single point, 7 runs: from 20 s (24 atoms, 9 k-points, cell with vacuum) to 48 s (12 atoms, 160 k-points) on 4 vCPUs (AMD EPYC), summing to 3.8 min.", "r²SCAN relaxation in a fixed cell, 4 runs (16 k-points, cell with vacuum): from 30 s (24 atoms, 7 steps) to 58 s (36 atoms, 8 steps) on 16 vCPUs (AMD EPYC), summing to 2.6 min.", "r²SCAN single point with band energies, 2 runs (36 atoms, 25 k-points, bands at 20 k-points, cell with vacuum): 53 to 54 s each on 16 vCPUs (AMD EPYC).", "r²SCAN single point with band energies, 2 runs (12 atoms, bands at 1 k-point): 16 s (4×4×4 k-mesh) and 17 s (80 k-points) on 4 vCPUs (AMD EPYC).", "HSE06 single point with band energies (12 atoms, 4×4×4 k-mesh, bands at 1 k-point): 32 s on 16 vCPUs (AMD EPYC).", "HSE06 single point, 2 runs (24 atoms, 9 k-points, cell with vacuum): 59 s to 1.9 min each on 16 vCPUs.", "Together these used 17 vCPU-hours.", "These runs were for 10 cuts of its faces together."]}}